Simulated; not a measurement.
{"formula": "Rb3Y2SbTe6", "space_group": "C2/m", "property": "effective masses", "method": {"name": "r²SCAN+rVV10 without spin–orbit coupling or phonons, as the bare bands' conductivity masses, averaged over each edge's carriers at 300 K", "program": "The DFT code and BoltzTraP2 26.3.1", "known_error": "In our tests against HSE06 with spin–orbit coupling, r²SCAN's mean masses were 8% off for the electrons of 12 semiconductors and 13% off for the holes of nine, which were mostly too light."}, "notes": ["A carrier's mass is the harmonic mean over directions.", "The distance to the next band is the least at one k-point, among the states within 0.1 eV of the edge.", "Spin–orbit coupling on its heavy atoms can change the masses markedly.", "Coordinates of k are in the reciprocal axes of the conventional cell.", "The remaining notes are on the crystal's structure and ground state.", "The gap in r²SCAN+rVV10 is typically 20 to 30% too narrow, by our tests.", "With spin–orbit coupling a gap in r²SCAN+rVV10 is usually too narrow, so it needn't be nearer the real one than the gap without."], "structure": {"cell": {"a": 7.797, "b": 13.504, "c": 8.804, "beta": 107.17}, "sites": [["Rb", "2a", 0, 0, 0], ["Rb", "4g", 0, 0.3331, 0], ["Y", "4h", 0, 0.1666, 0.5], ["Sb", "2d", 0, 0.5, 0.5], ["Te", "4i", 0.235, 0, 0.7005], ["Te", "8j", 0.2327, 0.3341, 0.7003]], "relaxed_in": "r²SCAN+rVV10", "starting_structure": "a calculated one from the Alexandria database"}, "values": {"electron_mass_mₑ": 1.4, "electron_masses_by_direction_mₑ": {"at 5° from the normal to the ab plane": 0.9, "at 5° from a": 1.7, "along b": 2.5}, "electron_density_of_states_mass_mₑ": 2.7, "effective_density_of_conduction_states_at_300_K_per_cm3": 1.1e+20, "conduction_bottom_at": "zone-boundary point k = (0, 1, 0)", "distance_to_the_next_conduction_band_eV": 0.08, "hole_mass_mₑ": 1.2, "hole_masses_by_direction_mₑ": {"along b": 0.82, "along a": 0.83, "normal to the ab plane": 14}, "hole_density_of_states_mass_mₑ": 5.3, "effective_density_of_valence_states_at_300_K_per_cm3": 3.1e+20, "valence_top_at": "near k = (0.22, 0.13, −0.08)", "distance_to_the_next_valence_band_eV": 0.16}, "ground_state": {"method": "r²SCAN+rVV10", "program": "dft", "energy_above_hull_meV_per_atom": 2, "magnetic_order": "none"}, "run_times": {"this_property": ["r²SCAN+rVV10 single point with band energies, 6 runs (12 atoms, 3×3×3 k-mesh): from 7 s (bands at 39 k-points) to 47 s (bands at 320 k-points) on 16 vCPUs, summing to 2.5 min.", "r²SCAN+rVV10 single point with band energies (12 atoms, 3×3×3 k-mesh, bands at 1 k-point): 19 s on 4 vCPUs (Intel Xeon).", "BoltzTraP2, band interpolation and Boltzmann transport (12 atoms, 8 bands, 807 irreducible k-points): 27 s on 4 vCPUs (AMD EPYC).", "Together these used 42 vCPU-minutes."]}}